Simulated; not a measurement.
{"formula": "SrFeRhP2", "space_group": "I-4m2", "property": "Bader charges", "method": {"name": "r²SCAN, with Bader's analysis of the density", "program": "our DFT code", "known_error": "In our tests on over 100 crystals, our DFT code's and VASP's mean charges of an element differed by 0.01 e in the median, and by about 0.3 e at most, in perchlorates, where our DFT code's match a calculation with all the electrons."}, "notes": ["A Bader charge is not an oxidation state: in a salt it's usually smaller, and in an alloy it also counts how the atoms share the space.", "Our own script averages the atoms' charges, and gives any maximum of the density on a bond between two like atoms of a non-metal or metalloid to those atoms.", "Electrons between the atoms, as in an electride, count as an atom's unless the density has a maximum there.", "The remaining notes are on the crystal's structure and ground state.", "r²SCAN puts the magnetic metals Cr, Fe and Co too low in energy beside many of their compounds, so one that has been made can seem unstable, most of all where that element is among its competing phases.", "r²SCAN can give a metal moments that are too large, or that the real one lacks, and can choose the wrong order."], "structure": {"cell": {"a": 3.975, "c": 11.474}, "sites": [["Sr", "2a", 0, 0, 0], ["Fe", "2c", 0, 0.5, 0.25], ["Rh", "2d", 0, 0.5, 0.75], ["P", "4e", 0, 0, 0.3514]], "relaxed_in": "r²SCAN", "starting_structure": "a calculated one from the Open Quantum Materials Database"}, "values": {"mean_charges_e": {"Sr": 1.45, "Fe": 0.51, "Rh": -0.38, "P": -0.79}, "mean_basin_volumes_Å3": {"Sr": 18.6, "Fe": 11.9, "Rh": 17.7, "P": 21.2}}, "ground_state": {"method": "r²SCAN", "program": "our DFT code", "energy_above_hull_meV_per_atom": 45, "magnetic_order": "antiferromagnetic"}, "run_times": {"this_property": ["Our DFT code, r²SCAN single point with Bader charges (10 atoms, 560 k-points, spin-polarised): 77 s on 16 vCPUs (AMD EPYC)."]}}